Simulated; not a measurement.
{"material": "amorphous Si₀.₆Al₀.₄O₁.₈ on GaN", "family": "amorphous insulators on GaN and silicon carbide", "design": {"channel": "GaN", "host": "Si", "guest": "Al", "share": 0.4, "nitrogen": 0}, "what": "one periodic stack of amorphous Si₀.₆Al₀.₄O₁.₈ and GaN(0001), with two interfaces", "formula": "Al18Ga120H18N120O90Si27", "method": "Quenched from the melt with the learned potential PET-MAD, and partly relaxed in r²SCAN with the channel's inner planes held. The barriers use this stack's line-up, HSE06 edges for the channel, and dielectric-dependent PBE0 edges for the vibrating glass. The channel is two mirrored halves, whose backs are capped with hydrogen and face each other across a gap.", "check_against_measurements": {"summary": "Barriers for holes were compared with 18 photoemission values from three groups, mostly of simple oxides on GaN. A change of insulator within one group's values was 0.63 eV off, against 1.03 eV for predicting no change, but among the metal oxides alone it was hardly better than predicting no change. Barriers for electrons failed the same check (1.6 eV off, no better than no change), and oxynitrides, the interface's own dipole and the other properties are unchecked.", "properties": {"barrier for holes": {"bar": "missed, with an error in a change of 0.63 eV, where 0.5 was allowed and predicting no change gives 1.03", "least_change_taken_as_resolved": "0.65 eV"}}, "failed": {"barrier for electrons": "an error in a change of 1.63 eV, against a bar of 0.50 and 1.60 for predicting no change"}}, "caveats": ["The hybrid's gaps of these glasses can miss those of real films by about 2 eV either way. Silica's is 9.9 eV against a measured 8.9 (Afanas'ev and Stesmans, 2000), and MgO's barriers on GaN are 2.3 eV for holes and 0.1 for electrons, against a measured 1.2 and 2.8 (Supardan and colleagues, 2019)."], "caution": "Some of these results are doubtful; see the notes after them.", "against_photoemission": "This very pair wasn't compared. In the check's SiO₂ on GaN, the barrier for holes is within 0.1 eV of the median of 2 series of measurements (whose values span 1.2 eV). This design may miss by another amount.", "quench_ps": 13.8, "barriers_ev": {"electrons": 4.27, "holes": 1.283}, "r2scan_gap_at_one_k_point_ev": 1.54, "largest_force_left_ev_angstrom": 0.055, "structure_from_learned_potential": {"lattice_angstrom": [[9.567, 5.524, 0.0], [-9.567, 5.524, 0.0], [0.0, 0.0, 47.677]], "sites_fractional": [["Ga", 0.9934, 0.4927, 0.5896], ["Ga", 0.1695, 0.8286, 0.5867], ["Ga", 0.0041, 0.9979, 0.5897], ["Ga", 0.1712, 0.336, 0.5881], ["Ga", 0.3326, 0.6617, 0.5845], ["Ga", 0.3311, 0.162, 0.5881], ["Ga", 0.4983, 0.4963, 0.5873], ["Ga", 0.6699, 0.8342, 0.5886], ["Ga", 0.4962, 0.9948, 0.5883], ["Ga", 0.6637, 0.333, 0.5883], ["Ga", 0.8299, 0.6621, 0.589], ["Ga", 0.8271, 0.1655, 0.5884], ["N", 0.1611, 0.6563, 0.5742], ["N", 0.3346, 0.9976, 0.574], ["N", 0.1638, 0.165, 0.5756], ["N", 0.3346, 0.4976, 0.5732], ["N", 0.503, 0.8326, 0.5745], ["N", 0.4942, 0.3286, 0.5743], ["N", 0.6662, 0.6669, 0.5749], ["N", 0.8383, 0.0023, 0.5761], ["N", 0.6608, 0.1632, 0.5749], ["N", 0.8331, 0.5003, 0.5746], ["N", 1.0, 0.8303, 0.5763], ["N", 0.9989, 0.3281, 0.5759], ["Ga", 0.1648, 0.6645, 0.5335], ["Ga", 0.3342, 0.0002, 0.5336], ["Ga", 0.1661, 0.1663, 0.5342], ["Ga", 0.3337, 0.4992, 0.533], ["Ga", 0.5013, 0.8341, 0.5336], ["Ga", 0.4993, 0.3326, 0.5339], ["Ga", 0.6667, 0.6668, 0.534], ["Ga", 0.8346, 0.0008, 0.5344], ["Ga", 0.6655, 0.1664, 0.534], ["Ga", 0.8337, 0.5004, 0.5341], ["Ga", 0.9995, 0.8327, 0.5344], ["Ga", 0.0, 0.333, 0.5344], ["N", 0.0, 0.5, 0.5206], ["N", 0.1667, 0.8333, 0.5206], ["N", 0.0, 0.0, 0.5206], ["N", 0.1667, 0.3333, 0.5206], ["N", 0.3333, 0.6667, 0.5206], ["N", 0.3333, 0.1667, 0.5206], ["N", 0.5, 0.5, 0.5206], ["N", 0.6667, 0.8333, 0.5206], ["N", 0.5, 0.0, 0.5206], ["N", 0.6667, 0.3333, 0.5206], ["N", 0.8333, 0.6667, 0.5206], ["N", 0.8333, 0.1667, 0.5206], ["Ga", 0.0, 0.5, 0.4795], ["Ga", 0.1667, 0.8333, 0.4795], ["Ga", 0.0, 0.0, 0.4795], ["Ga", 0.1667, 0.3333, 0.4795], ["Ga", 0.3333, 0.6667, 0.4795], ["Ga", 0.3333, 0.1667, 0.4795], ["Ga", 0.5, 0.5, 0.4795], ["Ga", 0.6667, 0.8333, 0.4795], ["Ga", 0.5, 0.0, 0.4795], ["Ga", 0.6667, 0.3333, 0.4795], ["Ga", 0.8333, 0.6667, 0.4795], ["Ga", 0.8333, 0.1667, 0.4795], ["N", 0.1667, 0.6667, 0.4661], ["N", 0.3333, 1.0, 0.4661], ["N", 0.1667, 0.1667, 0.4661], ["N", 0.3333, 0.5, 0.4661], ["N", 0.5, 0.8333, 0.4661], ["N", 0.5, 0.3333, 0.4661], ["N", 0.6667, 0.6667, 0.4661], ["N", 0.8333, 1.0, 0.4661], ["N", 0.6667, 0.1667, 0.4661], ["N", 0.8333, 0.5, 0.4661], ["N", 0.0, 0.8333, 0.4661], ["N", 1.0, 0.3333, 0.4661], ["Ga", 0.1667, 0.6667, 0.4251], ["Ga", 0.3333, 1.0, 0.4251], ["Ga", 0.1667, 0.1667, 0.4251], ["Ga", 0.3333, 0.5, 0.4251], ["Ga", 0.5, 0.8333, 0.4251], ["Ga", 0.5, 0.3333, 0.4251], ["Ga", 0.6667, 0.6667, 0.4251], ["Ga", 0.8333, 1.0, 0.4251], ["Ga", 0.6667, 0.1667, 0.4251], ["Ga", 0.8333, 0.5, 0.4251], ["Ga", 0.0, 0.8333, 0.4251], ["Ga", 1.0, 0.3333, 0.4251], ["N", 0.0, 0.5, 0.4116], ["N", 0.1667, 0.8333, 0.4116], ["N", 0.0, 0.0, 0.4116], ["N", 0.1667, 0.3333, 0.4116], ["N", 0.3333, 0.6667, 0.4116], ["N", 0.3333, 0.1667, 0.4116], ["N", 0.5, 0.5, 0.4116], ["N", 0.6667, 0.8333, 0.4116], ["N", 0.5, 0.0, 0.4116], ["N", 0.6667, 0.3333, 0.4116], ["N", 0.8333, 0.6667, 0.4116], ["N", 0.8333, 0.1667, 0.4116], ["Ga", 0.0, 0.5, 0.3706], ["Ga", 0.1667, 0.8333, 0.3706], ["Ga", 0.0, 0.0, 0.3706], ["Ga", 0.1667, 0.3333, 0.3706], ["Ga", 0.3333, 0.6667, 0.3706], ["Ga", 0.3333, 0.1667, 0.3706], ["Ga", 0.5, 0.5, 0.3706], ["Ga", 0.6667, 0.8333, 0.3706], ["Ga", 0.5, 0.0, 0.3706], ["Ga", 0.6667, 0.3333, 0.3706], ["Ga", 0.8333, 0.6667, 0.3706], ["Ga", 0.8333, 0.1667, 0.3706], ["N", 0.1667, 0.6667, 0.3572], ["N", 0.3333, 1.0, 0.3572], ["N", 0.1667, 0.1667, 0.3572], ["N", 0.3333, 0.5, 0.3572], ["N", 0.5, 0.8333, 0.3572], ["N", 0.5, 0.3333, 0.3572], ["N", 0.6667, 0.6667, 0.3572], ["N", 0.8333, 1.0, 0.3572], ["N", 0.6667, 0.1667, 0.3572], ["N", 0.8333, 0.5, 0.3572], ["N", 0.0, 0.8333, 0.3572], ["N", 1.0, 0.3333, 0.3572], ["H", 0.3333, 1.0, 0.3358], ["H", 0.1667, 0.1667, 0.3358], ["H", 0.3333, 0.5, 0.3358], ["H", 0.5, 0.8333, 0.3358], ["H", 0.6667, 0.6667, 0.3358], ["H", 0.6667, 0.1667, 0.3358], ["H", 0.8333, 0.5, 0.3358], ["H", 0.0, 0.8333, 0.3358], ["H", 1.0, 0.3333, 0.3358], ["Ga", 0.9983, 0.5058, 0.9994], ["Ga", 0.1679, 0.8403, 0.002], ["Ga", 0.9987, 0.9996, 0.0003], ["Ga", 0.163, 0.3302, 0.9989], ["Ga", 0.3263, 0.6691, 0.9946], ["Ga", 0.3372, 0.1771, 0.0014], ["Ga", 0.5122, 0.5089, 0.9971], ["Ga", 0.671, 0.8437, 0.0058], ["Ga", 0.5024, 0.0144, 0.9989], ["Ga", 0.6707, 0.3434, 0.9995], ["Ga", 0.8398, 0.6828, 0.0031], ["Ga", 0.8361, 0.18, 0.0022], ["N", 0.1694, 0.669, 0.0132], ["N", 0.3364, 0.0077, 0.0139], ["N", 0.1654, 0.1658, 0.0139], ["N", 0.3376, 0.5053, 0.0084], ["N", 0.4975, 0.8383, 0.0092], ["N", 0.5074, 0.3461, 0.0143], ["N", 0.6703, 0.6774, 0.0145], ["N", 0.8359, 0.0112, 0.0141], ["N", 0.6677, 0.1754, 0.0142], ["N", 0.8336, 0.5103, 0.013], ["N", 0.0029, 0.8405, 0.0165], ["N", 0.0056, 0.3448, 0.0144], ["Ga", 0.1669, 0.6662, 0.0539], ["Ga", 0.3337, 0.0013, 0.0545], ["Ga", 0.1666, 0.1662, 0.0545], ["Ga", 0.334, 0.5008, 0.0525], ["Ga", 0.4971, 0.8335, 0.054], ["Ga", 0.5017, 0.3353, 0.0545], ["Ga", 0.6666, 0.6661, 0.0555], ["Ga", 0.8357, 0.0028, 0.0553], ["Ga", 0.6665, 0.1679, 0.0547], ["Ga", 0.8334, 0.5004, 0.0545], ["Ga", 0.0007, 0.8343, 0.0561], ["Ga", 0.0017, 0.3356, 0.0547], ["N", 0.0, 0.5, 0.0679], ["N", 0.1667, 0.8333, 0.0679], ["N", 0.0, 0.0, 0.0679], ["N", 0.1667, 0.3333, 0.0679], ["N", 0.3333, 0.6667, 0.0679], ["N", 0.3333, 0.1667, 0.0679], ["N", 0.5, 0.5, 0.0679], ["N", 0.6667, 0.8333, 0.0679], ["N", 0.5, 0.0, 0.0679], ["N", 0.6667, 0.3333, 0.0679], ["N", 0.8333, 0.6667, 0.0679], ["N", 0.8333, 0.1667, 0.0679], ["Ga", 0.0, 0.5, 0.1089], ["Ga", 0.1667, 0.8333, 0.1089], ["Ga", 0.0, 0.0, 0.1089], ["Ga", 0.1667, 0.3333, 0.1089], ["Ga", 0.3333, 0.6667, 0.1089], ["Ga", 0.3333, 0.1667, 0.1089], ["Ga", 0.5, 0.5, 0.1089], ["Ga", 0.6667, 0.8333, 0.1089], ["Ga", 0.5, 0.0, 0.1089], ["Ga", 0.6667, 0.3333, 0.1089], ["Ga", 0.8333, 0.6667, 0.1089], ["Ga", 0.8333, 0.1667, 0.1089], ["N", 0.1667, 0.6667, 0.1224], ["N", 0.3333, 1.0, 0.1224], ["N", 0.1667, 0.1667, 0.1224], ["N", 0.3333, 0.5, 0.1224], ["N", 0.5, 0.8333, 0.1224], ["N", 0.5, 0.3333, 0.1224], ["N", 0.6667, 0.6667, 0.1224], ["N", 0.8333, 1.0, 0.1224], ["N", 0.6667, 0.1667, 0.1224], ["N", 0.8333, 0.5, 0.1224], ["N", 0.0, 0.8333, 0.1224], ["N", 1.0, 0.3333, 0.1224], ["Ga", 0.1667, 0.6667, 0.1634], ["Ga", 0.3333, 1.0, 0.1634], ["Ga", 0.1667, 0.1667, 0.1634], ["Ga", 0.3333, 0.5, 0.1634], ["Ga", 0.5, 0.8333, 0.1634], ["Ga", 0.5, 0.3333, 0.1634], ["Ga", 0.6667, 0.6667, 0.1634], ["Ga", 0.8333, 1.0, 0.1634], ["Ga", 0.6667, 0.1667, 0.1634], ["Ga", 0.8333, 0.5, 0.1634], ["Ga", 0.0, 0.8333, 0.1634], ["Ga", 1.0, 0.3333, 0.1634], ["N", 0.0, 0.5, 0.1768], ["N", 0.1667, 0.8333, 0.1768], ["N", 0.0, 0.0, 0.1768], ["N", 0.1667, 0.3333, 0.1768], ["N", 0.3333, 0.6667, 0.1768], ["N", 0.3333, 0.1667, 0.1768], ["N", 0.5, 0.5, 0.1768], ["N", 0.6667, 0.8333, 0.1768], ["N", 0.5, 0.0, 0.1768], ["N", 0.6667, 0.3333, 0.1768], ["N", 0.8333, 0.6667, 0.1768], ["N", 0.8333, 0.1667, 0.1768], ["Ga", 0.0, 0.5, 0.2179], ["Ga", 0.1667, 0.8333, 0.2179], ["Ga", 0.0, 0.0, 0.2179], ["Ga", 0.1667, 0.3333, 0.2179], ["Ga", 0.3333, 0.6667, 0.2179], ["Ga", 0.3333, 0.1667, 0.2179], ["Ga", 0.5, 0.5, 0.2179], ["Ga", 0.6667, 0.8333, 0.2179], ["Ga", 0.5, 0.0, 0.2179], ["Ga", 0.6667, 0.3333, 0.2179], ["Ga", 0.8333, 0.6667, 0.2179], ["Ga", 0.8333, 0.1667, 0.2179], ["N", 0.1667, 0.6667, 0.2313], ["N", 0.3333, 1.0, 0.2313], ["N", 0.1667, 0.1667, 0.2313], ["N", 0.3333, 0.5, 0.2313], ["N", 0.5, 0.8333, 0.2313], ["N", 0.5, 0.3333, 0.2313], ["N", 0.6667, 0.6667, 0.2313], ["N", 0.8333, 1.0, 0.2313], ["N", 0.6667, 0.1667, 0.2313], ["N", 0.8333, 0.5, 0.2313], ["N", 0.0, 0.8333, 0.2313], ["N", 1.0, 0.3333, 0.2313], ["H", 0.3333, 1.0, 0.2527], ["H", 0.1667, 0.1667, 0.2527], ["H", 0.3333, 0.5, 0.2527], ["H", 0.5, 0.8333, 0.2527], ["H", 0.6667, 0.6667, 0.2527], ["H", 0.6667, 0.1667, 0.2527], ["H", 0.8333, 0.5, 0.2527], ["H", 0.0, 0.8333, 0.2527], ["H", 1.0, 0.3333, 0.2527], ["O", 0.5867, 0.7995, 0.7142], ["O", 0.6319, 0.0244, 0.7441], ["O", 0.5817, 0.2981, 0.8197], ["O", 0.8516, 0.2673, 0.7423], ["O", 0.3086, 0.4442, 0.7325], ["O", 0.3124, 0.6531, 0.7179], ["Al", 0.2185, 0.6114, 0.8646], ["O", 0.3308, 0.0246, 0.8194], ["O", 0.1103, 0.2527, 0.9643], ["O", 0.4623, 0.8782, 0.9207], ["O", 0.9833, 0.6963, 0.7615], ["Si", 0.5743, 0.676, 0.7933], ["O", 0.9897, 0.2504, 0.6495], ["O", 0.7279, 0.8135, 0.787], ["O", 0.4899, 0.6497, 0.7652], ["O", 0.5185, 0.6672, 0.6671], ["O", 0.0639, 0.7938, 0.8144], ["O", 0.5653, 0.9254, 0.8433], ["O", 0.6159, 0.5625, 0.9636], ["Si", 0.4419, 0.8228, 0.8225], ["O", 0.2073, 0.9782, 0.6728], ["Si", 0.1507, 0.3123, 0.6554], ["O", 0.2458, 0.4571, 0.6733], ["O", 0.7656, 0.1638, 0.627], ["O", 0.9532, 0.4455, 0.6265], ["O", 0.8317, 0.0841, 0.7856], ["O", 0.0488, 0.5799, 0.8665], ["O", 0.295, 0.7701, 0.8409], ["O", 0.1597, 0.9026, 0.8706], ["Si", 0.7602, 0.1771, 0.8856], ["Al", 0.6591, 0.9954, 0.6444], ["O", 0.3944, 0.3118, 0.7678], ["Al", 0.5848, 0.9623, 0.7102], ["O", 0.8485, 0.2143, 0.9648], ["Si", 0.6563, 0.4782, 0.7087], ["Al", 0.0328, 0.1309, 0.7252], ["O", 0.8132, 0.2745, 0.8224], ["Al", 0.8324, 0.8296, 0.6437], ["O", 0.2221, 0.9188, 0.7704], ["O", 0.5079, 0.0695, 0.962], ["Si", 0.8792, 0.308, 0.646], ["Al", 0.4535, 0.6345, 0.7314], ["O", 0.4849, 0.6665, 0.9386], ["O", 0.1425, 0.8083, 0.7135], ["Si", 0.907, 0.2131, 0.8367], ["O", 0.2485, 0.4299, 0.7882], ["Si", 0.8983, 0.5363, 0.8781], ["O", 0.864, 0.0191, 0.7416], ["Si", 0.0623, 0.8209, 0.8961], ["O", 0.8448, 0.4623, 0.9078], ["Si", 0.9783, 0.223, 0.945], ["O", 0.8352, 0.0427, 0.8387], ["Al", 0.4816, 0.3692, 0.8093], ["O", 0.9919, 0.9338, 0.7786], ["O", 0.4705, 0.1314, 0.7685], ["O", 0.7966, 0.6671, 0.628], ["Si", 0.1734, 0.0573, 0.6484], ["O", 0.0215, 0.9152, 0.9158], ["O", 0.1313, 0.2079, 0.7546], ["O", 0.4771, 0.1674, 0.9184], ["O", 0.5045, 0.5073, 0.6262], ["O", 0.6666, 0.3353, 0.9597], ["Si", 0.1857, 0.9777, 0.7073], ["O", 0.7165, 0.8829, 0.6274], ["Al", 0.2044, 0.8772, 0.8374], ["O", 0.2883, 0.115, 0.6245], ["Si", 0.8593, 0.9545, 0.776], ["Al", 0.2904, 0.7865, 0.7029], ["O", 0.484, 0.7059, 0.8164], ["O", 0.6598, 0.3605, 0.6247], ["O", 0.9178, 0.0675, 0.9314], ["Si", 0.7031, 0.3093, 0.8392], ["O", 0.7568, 0.7816, 0.9245], ["O", 0.6526, 0.2016, 0.8662], ["Si", 0.3783, 0.7137, 0.9251], ["O", 0.8184, 0.5485, 0.7162], ["O", 0.3478, 0.6678, 0.6237], ["O", 0.7891, 0.7968, 0.6786], ["O", 0.2863, 0.7444, 0.6682], ["Al", 0.1117, 0.6808, 0.9475], ["O", 0.0103, 0.9644, 0.6322], ["Al", 0.65, 0.4934, 0.6409], ["O", 0.899, 0.6951, 0.8833], ["Si", 0.6059, 0.6281, 0.934], ["O", 0.3819, 0.2313, 0.965], ["O", 0.2313, 0.3818, 0.6254], ["O", 0.5875, 0.5458, 0.8033], ["Si", 0.2669, 0.3509, 0.7618], ["O", 0.7125, 0.0115, 0.8868], ["O", 0.3004, 0.6348, 0.8975], ["Al", 0.9131, 0.3387, 0.7095], ["O", 0.4256, 0.9492, 0.7069], ["Al", 0.8496, 0.3653, 0.9366], ["O", 0.6297, 0.4577, 0.6757], ["O", 0.4342, 0.8954, 0.7934], ["Al", 0.1891, 0.4729, 0.7101], ["O", 0.0458, 0.5162, 0.7157], ["O", 0.9115, 0.2598, 0.8702], ["O", 0.126, 0.8197, 0.9661], ["Al", 0.9902, 0.6406, 0.7281], ["O", 0.0572, 0.2655, 0.8235], ["O", 0.7829, 0.4655, 0.8535], ["Si", 0.06, 0.8289, 0.7819], ["O", 0.9725, 0.518, 0.9611], ["O", 0.3136, 0.1111, 0.7238], ["O", 0.244, 0.5016, 0.8435], ["Al", 0.7378, 0.6972, 0.887], ["Al", 0.5426, 0.0525, 0.9239], ["O", 0.1749, 0.1874, 0.6647], ["O", 0.3261, 0.3219, 0.8262], ["Si", 0.4351, 0.2161, 0.7453], ["Si", 0.3282, 0.7981, 0.6377], ["O", 0.5954, 0.5907, 0.7142], ["Si", 0.5029, 0.2159, 0.9502], ["O", 0.6822, 0.0144, 0.6792], ["O", 0.2743, 0.6754, 0.9547], ["O", 0.723, 0.189, 0.9184], ["Si", 0.7025, 0.9335, 0.8572], ["O", 0.7061, 0.7931, 0.8635], ["O", 0.4861, 0.94, 0.6288], ["O", 0.0544, 0.9988, 0.7114], ["O", 0.9956, 0.3438, 0.9248], ["O", 0.5637, 0.3366, 0.7272], ["Si", 0.7863, 0.1137, 0.7546], ["Si", 0.3676, 0.9972, 0.7882], ["Si", 0.6342, 0.7224, 0.6911], ["O", 0.2093, 0.8164, 0.6229], ["O", 0.0454, 0.2833, 0.7069], ["O", 0.6033, 0.5553, 0.9049], ["O", 0.9014, 0.8872, 0.9692], ["Si", 0.2227, 0.3832, 0.8219], ["Al", 0.3863, 0.5516, 0.645], ["O", 0.8351, 0.3253, 0.6768], ["Si", 0.9063, 0.9185, 0.9358], ["O", 0.1116, 0.7315, 0.9138]]}, "structure_after_r2scan": {"lattice_angstrom": [[9.567, 5.524, 0.0], [-9.567, 5.524, 0.0], [0.0, 0.0, 47.677]], "sites_fractional": [["Ga", 0.9919, 0.4904, 0.5901], ["Ga", 0.1683, 0.8267, 0.5873], ["Ga", 0.0026, 0.9959, 0.5901], ["Ga", 0.1697, 0.334, 0.5884], ["Ga", 0.3312, 0.6601, 0.585], ["Ga", 0.3295, 0.1597, 0.5885], ["Ga", 0.4968, 0.4947, 0.5877], ["Ga", 0.6681, 0.8322, 0.589], ["Ga", 0.4948, 0.9928, 0.5888], ["Ga", 0.6622, 0.3308, 0.5884], ["Ga", 0.8285, 0.66, 0.5894], ["Ga", 0.8258, 0.1632, 0.5889], ["N", 0.1599, 0.6545, 0.5744], ["N", 0.3336, 0.9956, 0.5743], ["N", 0.1626, 0.1632, 0.5758], ["N", 0.3332, 0.4961, 0.5734], ["N", 0.5018, 0.831, 0.5747], ["N", 0.4925, 0.3269, 0.5745], ["N", 0.6651, 0.6655, 0.5751], ["N", 0.8368, 0.0003, 0.5763], ["N", 0.6599, 0.1611, 0.5751], ["N", 0.8322, 0.4987, 0.5748], ["N", 0.9989, 0.8286, 0.5765], ["N", 0.9974, 0.3261, 0.5761], ["Ga", 0.1646, 0.6643, 0.5338], ["Ga", 0.3343, 0.0, 0.5338], ["Ga", 0.1659, 0.1662, 0.5345], ["Ga", 0.3336, 0.4991, 0.5332], ["Ga", 0.5012, 0.834, 0.5338], ["Ga", 0.4989, 0.3323, 0.5341], ["Ga", 0.6666, 0.6667, 0.5342], ["Ga", 0.8345, 0.0007, 0.5346], ["Ga", 0.6653, 0.166, 0.5342], ["Ga", 0.8337, 0.5004, 0.5343], ["Ga", 0.9994, 0.8325, 0.5347], ["Ga", 0.9998, 0.3327, 0.5347], ["N", 0.0, 0.5, 0.5206], ["N", 0.1667, 0.8333, 0.5206], ["N", 0.0, 0.0, 0.5206], ["N", 0.1667, 0.3333, 0.5206], ["N", 0.3333, 0.6667, 0.5206], ["N", 0.3333, 0.1667, 0.5206], ["N", 0.5, 0.5, 0.5206], ["N", 0.6667, 0.8333, 0.5206], ["N", 0.5, 0.0, 0.5206], ["N", 0.6667, 0.3333, 0.5206], ["N", 0.8333, 0.6667, 0.5206], ["N", 0.8333, 0.1667, 0.5206], ["Ga", 0.0, 0.5, 0.4795], ["Ga", 0.1667, 0.8333, 0.4795], ["Ga", 0.0, 0.0, 0.4795], ["Ga", 0.1667, 0.3333, 0.4795], ["Ga", 0.3333, 0.6667, 0.4795], ["Ga", 0.3333, 0.1667, 0.4795], ["Ga", 0.5, 0.5, 0.4795], ["Ga", 0.6667, 0.8333, 0.4795], ["Ga", 0.5, 0.0, 0.4795], ["Ga", 0.6667, 0.3333, 0.4795], ["Ga", 0.8333, 0.6667, 0.4795], ["Ga", 0.8333, 0.1667, 0.4795], ["N", 0.1667, 0.6667, 0.4661], ["N", 0.3333, 1.0, 0.4661], ["N", 0.1667, 0.1667, 0.4661], ["N", 0.3333, 0.5, 0.4661], ["N", 0.5, 0.8333, 0.4661], ["N", 0.5, 0.3333, 0.4661], ["N", 0.6667, 0.6667, 0.4661], ["N", 0.8333, 1.0, 0.4661], ["N", 0.6667, 0.1667, 0.4661], ["N", 0.8333, 0.5, 0.4661], ["N", 0.0, 0.8333, 0.4661], ["N", 1.0, 0.3333, 0.4661], ["Ga", 0.1667, 0.6667, 0.4251], ["Ga", 0.3333, 1.0, 0.4251], ["Ga", 0.1667, 0.1667, 0.4251], ["Ga", 0.3333, 0.5, 0.4251], ["Ga", 0.5, 0.8333, 0.4251], ["Ga", 0.5, 0.3333, 0.4251], ["Ga", 0.6667, 0.6667, 0.4251], ["Ga", 0.8333, 1.0, 0.4251], ["Ga", 0.6667, 0.1667, 0.4251], ["Ga", 0.8333, 0.5, 0.4251], ["Ga", 0.0, 0.8333, 0.4251], ["Ga", 1.0, 0.3333, 0.4251], ["N", 0.0, 0.5, 0.4116], ["N", 0.1667, 0.8333, 0.4116], ["N", 0.0, 0.0, 0.4116], ["N", 0.1667, 0.3333, 0.4116], ["N", 0.3333, 0.6667, 0.4116], ["N", 0.3333, 0.1667, 0.4116], ["N", 0.5, 0.5, 0.4116], ["N", 0.6667, 0.8333, 0.4116], ["N", 0.5, 0.0, 0.4116], ["N", 0.6667, 0.3333, 0.4116], ["N", 0.8333, 0.6667, 0.4116], ["N", 0.8333, 0.1667, 0.4116], ["Ga", 0.0, 0.5, 0.3706], ["Ga", 0.1667, 0.8333, 0.3706], ["Ga", 0.0, 0.0, 0.3706], ["Ga", 0.1667, 0.3333, 0.3706], ["Ga", 0.3333, 0.6667, 0.3706], ["Ga", 0.3333, 0.1667, 0.3706], ["Ga", 0.5, 0.5, 0.3706], ["Ga", 0.6667, 0.8333, 0.3706], ["Ga", 0.5, 0.0, 0.3706], ["Ga", 0.6667, 0.3333, 0.3706], ["Ga", 0.8333, 0.6667, 0.3706], ["Ga", 0.8333, 0.1667, 0.3706], ["N", 0.1667, 0.6667, 0.3572], ["N", 0.3333, 1.0, 0.3572], ["N", 0.1667, 0.1667, 0.3572], ["N", 0.3333, 0.5, 0.3572], ["N", 0.5, 0.8333, 0.3572], ["N", 0.5, 0.3333, 0.3572], ["N", 0.6667, 0.6667, 0.3572], ["N", 0.8333, 1.0, 0.3572], ["N", 0.6667, 0.1667, 0.3572], ["N", 0.8333, 0.5, 0.3572], ["N", 0.0, 0.8333, 0.3572], ["N", 1.0, 0.3333, 0.3572], ["H", 0.3333, 1.0, 0.3358], ["H", 0.1667, 0.1667, 0.3358], ["H", 0.3333, 0.5, 0.3358], ["H", 0.5, 0.8333, 0.3358], ["H", 0.6667, 0.6667, 0.3358], ["H", 0.6667, 0.1667, 0.3358], ["H", 0.8333, 0.5, 0.3358], ["H", 0.0, 0.8333, 0.3358], ["H", 1.0, 0.3333, 0.3358], ["Ga", 0.9956, 0.5008, 0.9997], ["Ga", 0.1587, 0.8321, 0.002], ["Ga", 0.9999, 0.0097, 0.999], ["Ga", 0.158, 0.3191, 0.9997], ["Ga", 0.3247, 0.6647, 0.9953], ["Ga", 0.338, 0.1729, 0.0019], ["Ga", 0.5137, 0.5061, 0.9974], ["Ga", 0.674, 0.8374, 0.0045], ["Ga", 0.5025, 0.0081, 0.9997], ["Ga", 0.6703, 0.3432, 0.9988], ["Ga", 0.8592, 0.6952, 0.9965], ["Ga", 0.8306, 0.1748, 0.0027], ["N", 0.1684, 0.6651, 0.0135], ["N", 0.3322, 0.9988, 0.0131], ["N", 0.1721, 0.1669, 0.0155], ["N", 0.3341, 0.499, 0.0077], ["N", 0.4989, 0.833, 0.0096], ["N", 0.5064, 0.342, 0.0142], ["N", 0.6754, 0.673, 0.0133], ["N", 0.8339, 0.0085, 0.0141], ["N", 0.6649, 0.1739, 0.0146], ["N", 0.8347, 0.5118, 0.012], ["N", 0.0062, 0.8515, 0.0163], ["N", 0.0032, 0.3388, 0.0141], ["Ga", 0.1667, 0.6658, 0.0541], ["Ga", 0.3322, 0.9996, 0.0542], ["Ga", 0.167, 0.1658, 0.0552], ["Ga", 0.3336, 0.4996, 0.0525], ["Ga", 0.4983, 0.8329, 0.0537], ["Ga", 0.5016, 0.3349, 0.0544], ["Ga", 0.6685, 0.6659, 0.0541], ["Ga", 0.8352, 0.0018, 0.0551], ["Ga", 0.6661, 0.1682, 0.0548], ["Ga", 0.8329, 0.502, 0.0533], ["Ga", 0.9998, 0.8349, 0.0554], ["Ga", 0.0013, 0.3351, 0.0546], ["N", 0.0, 0.5, 0.0679], ["N", 0.1667, 0.8333, 0.0679], ["N", 0.0, 0.0, 0.0679], ["N", 0.1667, 0.3333, 0.0679], ["N", 0.3333, 0.6667, 0.0679], ["N", 0.3333, 0.1667, 0.0679], ["N", 0.5, 0.5, 0.0679], ["N", 0.6667, 0.8333, 0.0679], ["N", 0.5, 0.0, 0.0679], ["N", 0.6667, 0.3333, 0.0679], ["N", 0.8333, 0.6667, 0.0679], ["N", 0.8333, 0.1667, 0.0679], ["Ga", 0.0, 0.5, 0.1089], ["Ga", 0.1667, 0.8333, 0.1089], ["Ga", 0.0, 0.0, 0.1089], ["Ga", 0.1667, 0.3333, 0.1089], ["Ga", 0.3333, 0.6667, 0.1089], ["Ga", 0.3333, 0.1667, 0.1089], ["Ga", 0.5, 0.5, 0.1089], ["Ga", 0.6667, 0.8333, 0.1089], ["Ga", 0.5, 0.0, 0.1089], ["Ga", 0.6667, 0.3333, 0.1089], ["Ga", 0.8333, 0.6667, 0.1089], ["Ga", 0.8333, 0.1667, 0.1089], ["N", 0.1667, 0.6667, 0.1224], ["N", 0.3333, 1.0, 0.1224], ["N", 0.1667, 0.1667, 0.1224], ["N", 0.3333, 0.5, 0.1224], ["N", 0.5, 0.8333, 0.1224], ["N", 0.5, 0.3333, 0.1224], ["N", 0.6667, 0.6667, 0.1224], ["N", 0.8333, 1.0, 0.1224], ["N", 0.6667, 0.1667, 0.1224], ["N", 0.8333, 0.5, 0.1224], ["N", 0.0, 0.8333, 0.1224], ["N", 1.0, 0.3333, 0.1224], ["Ga", 0.1667, 0.6667, 0.1634], ["Ga", 0.3333, 1.0, 0.1634], ["Ga", 0.1667, 0.1667, 0.1634], ["Ga", 0.3333, 0.5, 0.1634], ["Ga", 0.5, 0.8333, 0.1634], ["Ga", 0.5, 0.3333, 0.1634], ["Ga", 0.6667, 0.6667, 0.1634], ["Ga", 0.8333, 1.0, 0.1634], ["Ga", 0.6667, 0.1667, 0.1634], ["Ga", 0.8333, 0.5, 0.1634], ["Ga", 0.0, 0.8333, 0.1634], ["Ga", 1.0, 0.3333, 0.1634], ["N", 0.0, 0.5, 0.1768], ["N", 0.1667, 0.8333, 0.1768], ["N", 0.0, 0.0, 0.1768], ["N", 0.1667, 0.3333, 0.1768], ["N", 0.3333, 0.6667, 0.1768], ["N", 0.3333, 0.1667, 0.1768], ["N", 0.5, 0.5, 0.1768], ["N", 0.6667, 0.8333, 0.1768], ["N", 0.5, 0.0, 0.1768], ["N", 0.6667, 0.3333, 0.1768], ["N", 0.8333, 0.6667, 0.1768], ["N", 0.8333, 0.1667, 0.1768], ["Ga", 0.0, 0.5, 0.2179], ["Ga", 0.1667, 0.8333, 0.2179], ["Ga", 0.0, 0.0, 0.2179], ["Ga", 0.1667, 0.3333, 0.2179], ["Ga", 0.3333, 0.6667, 0.2179], ["Ga", 0.3333, 0.1667, 0.2179], ["Ga", 0.5, 0.5, 0.2179], ["Ga", 0.6667, 0.8333, 0.2179], ["Ga", 0.5, 0.0, 0.2179], ["Ga", 0.6667, 0.3333, 0.2179], ["Ga", 0.8333, 0.6667, 0.2179], ["Ga", 0.8333, 0.1667, 0.2179], ["N", 0.1667, 0.6667, 0.2313], ["N", 0.3333, 1.0, 0.2313], ["N", 0.1667, 0.1667, 0.2313], ["N", 0.3333, 0.5, 0.2313], ["N", 0.5, 0.8333, 0.2313], ["N", 0.5, 0.3333, 0.2313], ["N", 0.6667, 0.6667, 0.2313], ["N", 0.8333, 1.0, 0.2313], ["N", 0.6667, 0.1667, 0.2313], ["N", 0.8333, 0.5, 0.2313], ["N", 0.0, 0.8333, 0.2313], ["N", 1.0, 0.3333, 0.2313], ["H", 0.3333, 1.0, 0.2527], ["H", 0.1667, 0.1667, 0.2527], ["H", 0.3333, 0.5, 0.2527], ["H", 0.5, 0.8333, 0.2527], ["H", 0.6667, 0.6667, 0.2527], ["H", 0.6667, 0.1667, 0.2527], ["H", 0.8333, 0.5, 0.2527], ["H", 0.0, 0.8333, 0.2527], ["H", 1.0, 0.3333, 0.2527], ["O", 0.5789, 0.7883, 0.715], ["O", 0.6252, 0.0131, 0.7452], ["O", 0.5796, 0.2805, 0.8192], ["O", 0.8465, 0.2549, 0.7428], ["O", 0.2999, 0.4307, 0.7332], ["O", 0.3062, 0.642, 0.7189], ["Al", 0.2127, 0.598, 0.8644], ["O", 0.3203, 0.0079, 0.8197], ["O", 0.0618, 0.1794, 0.9702], ["O", 0.4714, 0.8587, 0.9233], ["O", 0.9729, 0.6829, 0.7616], ["Si", 0.5685, 0.6573, 0.794], ["O", 0.9861, 0.2437, 0.6494], ["O", 0.7168, 0.8032, 0.7892], ["O", 0.4945, 0.62, 0.7647], ["O", 0.5144, 0.6633, 0.667], ["O", 0.0546, 0.7756, 0.8146], ["O", 0.5635, 0.9044, 0.8405], ["O", 0.6005, 0.5376, 0.9625], ["Si", 0.4314, 0.8036, 0.8213], ["O", 0.1995, 0.9691, 0.6731], ["Si", 0.1469, 0.3065, 0.6559], ["O", 0.2412, 0.4503, 0.6739], ["O", 0.7615, 0.1583, 0.6274], ["O", 0.9501, 0.4399, 0.6269], ["O", 0.8253, 0.0729, 0.7866], ["O", 0.0437, 0.5675, 0.8667], ["O", 0.2892, 0.7559, 0.8412], ["O", 0.1412, 0.8809, 0.8708], ["Si", 0.749, 0.1479, 0.8845], ["Al", 0.6549, 0.9903, 0.6453], ["O", 0.3888, 0.2997, 0.7685], ["Al", 0.5768, 0.9516, 0.7113], ["O", 0.8277, 0.187, 0.9648], ["Si", 0.6477, 0.4666, 0.7087], ["Al", 0.0256, 0.1193, 0.7262], ["O", 0.8117, 0.2561, 0.8231], ["Al", 0.8277, 0.8246, 0.6442], ["O", 0.2101, 0.9066, 0.7705], ["O", 0.5024, 0.0511, 0.9624], ["Si", 0.8759, 0.3021, 0.6464], ["Al", 0.4473, 0.6202, 0.7319], ["O", 0.4562, 0.6255, 0.9383], ["O", 0.1336, 0.7965, 0.7136], ["Si", 0.9037, 0.1914, 0.837], ["O", 0.2416, 0.4151, 0.7893], ["Si", 0.8921, 0.5141, 0.8787], ["O", 0.8563, 0.0055, 0.7427], ["Si", 0.0462, 0.7994, 0.8965], ["O", 0.8521, 0.4414, 0.9087], ["Si", 0.9522, 0.1777, 0.9465], ["O", 0.8335, 0.0207, 0.8388], ["Al", 0.4803, 0.3548, 0.8098], ["O", 0.9808, 0.9186, 0.78], ["O", 0.4598, 0.1163, 0.7686], ["O", 0.792, 0.6627, 0.6283], ["Si", 0.169, 0.0507, 0.6488], ["O", 0.9992, 0.8876, 0.9169], ["O", 0.1244, 0.1948, 0.7555], ["O", 0.4725, 0.1436, 0.9185], ["O", 0.5002, 0.5025, 0.6264], ["O", 0.657, 0.3171, 0.9597], ["Si", 0.1771, 0.9664, 0.7076], ["O", 0.7135, 0.8796, 0.6277], ["Al", 0.1943, 0.8594, 0.8377], ["O", 0.2829, 0.1068, 0.6245], ["Si", 0.8495, 0.9408, 0.7772], ["Al", 0.2835, 0.7754, 0.7041], ["O", 0.4633, 0.6804, 0.8144], ["O", 0.6573, 0.3572, 0.6247], ["O", 0.8793, 0.0245, 0.9324], ["Si", 0.6976, 0.2874, 0.8391], ["O", 0.7311, 0.7473, 0.9232], ["O", 0.6435, 0.176, 0.8656], ["Si", 0.3668, 0.6955, 0.926], ["O", 0.81, 0.5385, 0.7161], ["O", 0.3445, 0.6632, 0.6241], ["O", 0.7833, 0.7905, 0.679], ["O", 0.2831, 0.739, 0.6689], ["Al", 0.0894, 0.6493, 0.9477], ["O", 0.0059, 0.9595, 0.6324], ["Al", 0.6452, 0.4879, 0.6412], ["O", 0.8843, 0.6677, 0.8847], ["Si", 0.5812, 0.5935, 0.9327], ["O", 0.371, 0.2069, 0.9645], ["O", 0.2275, 0.3776, 0.6259], ["O", 0.5877, 0.5329, 0.8059], ["Si", 0.2608, 0.3379, 0.7626], ["O", 0.6992, 0.9823, 0.8855], ["O", 0.2858, 0.6249, 0.8981], ["Al", 0.9074, 0.3271, 0.7101], ["O", 0.4174, 0.9382, 0.7085], ["Al", 0.8515, 0.337, 0.9364], ["O", 0.6217, 0.4454, 0.6756], ["O", 0.4197, 0.8771, 0.7928], ["Al", 0.1823, 0.4617, 0.7111], ["O", 0.0386, 0.5049, 0.7164], ["O", 0.9032, 0.2337, 0.8708], ["O", 0.0471, 0.7443, 0.9714], ["Al", 0.9816, 0.6287, 0.7282], ["O", 0.0555, 0.2458, 0.8247], ["O", 0.774, 0.4408, 0.8548], ["Si", 0.049, 0.8139, 0.7825], ["O", 0.9678, 0.4815, 0.9609], ["O", 0.3051, 0.1009, 0.724], ["O", 0.2378, 0.4834, 0.8449], ["Al", 0.7183, 0.664, 0.8858], ["Al", 0.5414, 0.0329, 0.9251], ["O", 0.1725, 0.182, 0.6648], ["O", 0.3265, 0.3096, 0.827], ["Si", 0.4272, 0.2038, 0.7456], ["Si", 0.3251, 0.7932, 0.6385], ["O", 0.5869, 0.5793, 0.7134], ["Si", 0.4958, 0.1958, 0.9502], ["O", 0.6735, 0.0048, 0.6801], ["O", 0.2642, 0.6698, 0.9555], ["O", 0.7205, 0.1657, 0.9176], ["Si", 0.6958, 0.9083, 0.8557], ["O", 0.6956, 0.7654, 0.862], ["O", 0.4828, 0.9356, 0.6293], ["O", 0.0457, 0.9875, 0.7116], ["O", 0.9983, 0.3081, 0.9271], ["O", 0.5549, 0.325, 0.7273], ["Si", 0.78, 0.1015, 0.7554], ["Si", 0.3557, 0.9818, 0.7883], ["Si", 0.628, 0.7149, 0.6914], ["O", 0.2063, 0.8107, 0.6233], ["O", 0.0395, 0.2721, 0.7073], ["O", 0.5818, 0.5224, 0.9034], ["O", 0.8711, 0.8522, 0.97], ["Si", 0.2198, 0.3673, 0.823], ["Al", 0.3813, 0.5458, 0.6455], ["O", 0.8312, 0.3167, 0.6773], ["Si", 0.876, 0.8794, 0.936], ["O", 0.1062, 0.7245, 0.9159]]}, "definitions": "The barrier for holes is the channel's valence edge less the insulator's, and that for electrons is the insulator's conduction edge less the channel's. By our own rule, the glass's valence edge passes over one filled level for every 20 anions, which in oxides usually puts it 0.2 to 0.7 eV under the highest, and with nitrogen can put it further. Its conduction edge passes over up to as many empty levels that are spread over fewer than ten atoms.", "notes_on_the_results": {"known_limit": "Against 12 measured cases on GaN and SiC, ten of this method's conduction edges were within about 0.8 eV, as often high as low. MgO's was about 3 eV too low, and that of an oxide of Al and Ti 1.5 eV too high. So a change in the barrier for electrons between insulators was no better than predicting none. "}, "run_times": ["r²SCAN and HSE06 on the channel's crystal (4 atoms): 11 s on 16 vCPUs (Intel Xeon).", "melt, quench and vibrations of the glass with PET-MAD, 6 runs (112 atoms): 2,626 to 3,510 s each on 4 vCPUs (AMD EPYC).", "r²SCAN relaxation of the glass in the DFT code, 6 runs (112 atoms): 91 to 248 s each on 16 vCPUs (AMD EPYC, Intel Xeon).", "levels of the glass in the DFT code, once with HSE06 and twice with dielectric-dependent PBE0, 6 runs (112 atoms): 170 to 353 s each on 16 vCPUs (AMD EPYC, Intel Xeon).", "melt and quench of the insulator on the channel with PET-MAD, 10 runs (303 atoms): 1,277 to 1,824 s each on 16 vCPUs (AMD EPYC).", "r²SCAN relaxation of the stack in the DFT code, 10 runs (393 atoms): 343 to 1,706 s each on 16 vCPUs (AMD EPYC, Intel Xeon)."]}